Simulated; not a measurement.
{"formula": "Li6Mn2O7", "space_group": "P-1", "property": "relaxed structure and formation energy", "method": {"name": "r²SCAN+U (U = 1.7 eV on Mn)", "program": "dft", "known_error": "On oxides and halides with a U in our tests, it missed measured formation enthalpies by 0.03 eV per atom and volumes by 1% on average. Its competing phases and elements may have used any of our builds. Put on one zero, their energies agreed within 0.13 meV per atom in nine of ten, but about one magnetic run in fifty ended in another state."}, "notes": ["A learned potential took the relaxation's first steps, and DFT finished it. No distortion of lower symmetry was looked for, except any that an order of spins or orbitals brings, so the crystal may be unstable against one.", "The hull is built from a list of measured and predicted phases of these elements, in the same method. Most of those were relaxed by a learned potential and then loosely by DFT, which in a few left the potential's cell as it was.", "The energies of the metals with a U, and of O₂, F₂ and Cl₂, each have a shift that is fitted to measured formation enthalpies.", "A label such as Li1 counts that element's sites, in the structure's order.", "The formation energy is relative to bcc Li, Mn's fitted energy and O₂'s fitted energy.", "Our list of phases has no other structure of this formula, so none was compared.", "Its gap is called direct or indirect in the zone of the magnetic cell, which is twice as large as the crystal's primitive cell and folds its bands.", "In our tests on oxides, the gap in r²SCAN with a U missed measured ones by 0.5 eV on average, and was about as often too wide as too narrow.", "r²SCAN+U can choose the wrong magnetic order, or give one to a crystal that really has none."], "values": {"formation_energy_eV_per_atom": -2.134, "energy_above_hull_meV_per_atom": 31, "band_gap_eV": 2.44, "gap_is_direct": false, "least_direct_gap_eV": 2.55, "density_g_per_cm3": 3.39, "volume_Å3_per_atom": 8.61, "magnetic_order": "antiferromagnetic", "kind_of_order_is_decided_in_this_method": true, "net_moment_μB_per_formula_unit": 0.0, "dimensions_of_bonding": 3, "is_polar": false, "nearest_neighbours_Å": {"Mn–O": 1.84, "Li–O": 1.88}, "neighbours": {"Li1, Li2 and Li3": "5 O at 1.88 to 2.13 Å [LiO₅ square pyramid]", "Mn": "6 O at 1.84 to 1.99 Å [MnO₆ octahedron, angles 82 to 94°]", "O1": "2 Mn at 1.92 Å and 4 Li (2 at 2.08 and 2 at 2.13 Å)", "O2 and O4": "2 Mn at 1.90 to 1.99 Å and 4 Li at 1.94 to 2.13 Å", "O3": "1 Mn at 1.84 Å and 5 Li at 1.88 to 2.04 Å"}, "shortest_distances_of_other_pairs_Å": {"Li–Li": 2.56, "Li–Mn": 2.73, "Mn–Mn": 2.9}, "lowest_mixture_of_other_formulas": [{"formula": "Li2MnO3", "space_group": "C2/m", "share_of_atoms": 0.8, "formation_energy_eV_per_atom": -2.198, "structure_is_from": "the Materials Project"}, {"formula": "Li2O", "space_group": "Fm-3m", "share_of_atoms": 0.2, "formation_energy_eV_per_atom": -2.031, "structure_is_from": "the Materials Project"}], "energy_above_that_mixture_meV_per_atom": 31}, "structure": {"cell": {"a": 4.908, "b": 4.94, "c": 5.685, "alpha": 88.2, "beta": 73.24, "gamma": 78.19}, "sites": [["Li", "2i", 0.265, 0.5797, 0.4396], ["Li", "2i", 0.2762, 0.1309, 0.1681], ["Li", "2i", 0.2967, 0.1409, 0.691], ["Mn", "2i", 0.2453, 0.6378, 0.931], ["O", "1a", 0, 0, 0], ["O", "2i", 0.0048, 0.505, 0.771], ["O", "2i", 0.4635, 0.7604, 0.6442], ["O", "2i", 0.4858, 0.717, 0.1192]], "relaxed_in": "r²SCAN+U (U = 1.7 eV on Mn)", "before_relaxation": {"source": "a calculated one from the Open Quantum Materials Database", "space_group": "P-1", "cell": {"a": 4.938, "b": 4.974, "c": 5.699, "alpha": 88.64, "beta": 73.3, "gamma": 78.92}, "sites": [["Li", "2i", 0.2643, 0.5809, 0.4409], ["Li", "2i", 0.2737, 0.1304, 0.1693], ["Li", "2i", 0.2906, 0.139, 0.6921], ["Mn", "2i", 0.2462, 0.6362, 0.9309], ["O", "1a", 0, 0, 0], ["O", "2i", 0.0035, 0.5036, 0.7685], ["O", "2i", 0.4661, 0.7614, 0.6425], ["O", "2i", 0.4854, 0.7184, 0.1217]]}}, "notes_on_the_results": {"notes": ["Through their 5 O, Li1 and Li3 each share edges with 5 Li and 3 Mn, and corners with 7 Li (Li–O–Li 95 to 180°) and 2 Mn. Through its 5 O, Li2 shares edges with 4 Li and 4 Mn, and corners with 8 Li (Li–O–Li 95 to 180°) and 1 Mn. Through its 6 O, Mn shares edges with 10 Li and 2 Mn, and corners with 5 Li and 1 Mn (Mn–O–Mn 180°).", "The relaxed crystal is itself among the listed phases, one from OQMD.", "Occupations of the d shells' natural orbitals, out of 1 for each spin, with U = 1.7 eV on Mn: Mn, majority 1.00, 0.99 × 2, 0.49, 0.47 and minority 0.33, 0.31, 0.14 × 2, 0.13."]}, "run_times": {"relaxation_and_ground_state": ["The learned potential PET-OMat, first guess at the structure, which DFT may not use (15 atoms): 6 s on 4 vCPUs (AMD EPYC).", "r²SCAN+U single point (15 atoms, 72 k-points, spin-polarised): 10 s on 4 vCPUs (Intel Xeon 6975P-C).", "r²SCAN+U single point (15 atoms, 320 k-points, spin-polarised): 3 s on one H100 GPU.", "r²SCAN+U single point (30 atoms, 160 k-points, spin-polarised): 13 s on 16 vCPUs (AMD EPYC).", "r²SCAN+U relaxation (15 atoms, 72 k-points, spin-polarised, 6 steps): 4 s on one H100 GPU.", "r²SCAN+U relaxation (30 atoms, 45 k-points, spin-polarised, 6 steps): 35 s on 4 vCPUs (Intel Xeon 6975P-C).", "r²SCAN+U single point, 3 runs (15 atoms, 75 k-points, light settings): from 8 s to 24 s (spin-polarised) on 4 vCPUs, summing to 43 s.", "r²SCAN+U single point, 18 runs (spin-polarised, light settings): from 4 s to 12 s (both of those: 30 atoms, 40 k-points) on 16 vCPUs, summing to 2.0 min.", "r²SCAN+U single point with band energies, 2 runs (30 atoms, 160 k-points, spin-polarised): 28 s (bands at 82 k-points) and 34 s (bands at 171 k-points) on 16 vCPUs (AMD EPYC).", "r²SCAN+U single point with band energies (30 atoms, 160 k-points, bands at 30 k-points, spin-polarised): 78 s on 4 vCPUs (Intel Xeon Platinum 8488C).", "Together these used 64 vCPU-minutes and 7 s of an H100."]}}